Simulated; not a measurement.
{"material": "amorphous SiO₂/largely crystalline HfO₂ with an oxide layer of 75% V and 25% Zr", "family": "dipole layers between amorphous silica and largely crystalline hafnia", "design": {"dopant": "Zr", "codopant": "V", "share": 75}, "added_cations_1e14_per_cm2": {"V": 5.44, "Zr": 1.81}, "method": "Learned potentials made this structure. NEP89 quenched the two films, and PET-MAD relaxed them, and then, with every mass set to 25 u, melted the middle of the stack at 5000 K, held it at 3200 K for 4.5 ps, cooled it to 1400 K in 9 ps and then to 100 K, and relaxed it. r²SCAN at 500 eV (PAW, Γ point, dipole correction) then relaxed it for up to 12 steps, towards 0.12 eV/Å. Atoms tagged 0 stayed where the potentials put them, and those tagged 2 moved as one body. The undoped stacks' and crystalline oxides' values were calculated beforehand in the DFT code, with the same PAW files. A threshold shift is the vacuum step of a blank, which is the same stack with a layer of HfO₂, less this stack's.", "check_against_measurements": "This method missed its check: for six elements, differences between mean shifts were 0.32 V off, where 0.25 was allowed and predicting no change gives 0.44. That supports a large change's direction, and not its size. The other quantities are unchecked. No measured shift was compared for V. No measured shift was compared for Zr.", "limits": "There is no silicon channel, gate metal or fixed charge, and the layer was put at the interface by hand. The potentials have no explicit long-range electrostatics. PET-MAD's energies favour large dipoles more than r²SCAN's do, so it probably exaggerates differences between layers. The slab's free faces can set its gap. The melt's height is fixed by an assumed volume for each oxide, which the added thickness mostly repeats.", "note": "This is one small glass. Its step scatters from glass to glass by 0.6 to 1.2 V, depending on the layer, so only the mean of many is a prediction. A state's shares are as the DFT code divides it among the atoms, and another division would give other shares.", "zero_of_the_shifts": "The blank only adds HfO₂ to HfO₂, which should shift nothing, yet its vacuum step lies 0.26 ± 0.05 V from that of the stack with no layer, for an unknown cause. So the zero of these shifts is unsure by about that much, and those from the blank were mostly more negative than the measured ones. This layer's mean shift is negative from the blank and positive from the stack with no layer, so the calculation doesn't show which way it moves a threshold.", "threshold_shift_of_all_cells_V": {"mean": -0.141, "standard_error": 0.065, "cells": 125, "mean_from_the_stack_with_no_layer": 0.126}, "r2SCAN": {"vacuum_step_hafnia_less_silica_eV": -0.928, "slab_gap_eV": 1.93, "highest_filled_state_shares": {"Si": 0.0, "O": 0.96, "Hf": 0.04, "V": 0.0, "Zr": 0.0}, "lowest_empty_state_shares": {"Si": 0.0, "O": 0.25, "Hf": 0.04, "V": 0.72, "Zr": 0.0}, "threshold_shift_V": -0.312, "largest_force_left_eV_per_angstrom": 0.087, "dopants": {"V": {"effective_coordination_number": 3.69, "oxygen_bond_angstrom": 1.723, "share_of_its_oxygens_on_Si": 0.22, "share_of_its_oxygens_on_Hf": 0.57}, "Zr": {"effective_coordination_number": 5.1, "oxygen_bond_angstrom": 2.064, "share_of_its_oxygens_on_Si": 0.44, "share_of_its_oxygens_on_Hf": 0.56}}, "Si_O_Si_bridges": 41, "oxygens_on_one_Si": 14, "O_O_bonds": 0}, "structure_from_the_learned_potentials": {"cell_angstrom": [10.5, 10.5, 30.0], "elements": "Si Si O O O O Si Si O Si Si Si O O Si O O O O O Si Si Si O Si Si O O Si Si O Si O O O O O Si Si O O O O O O O O O O O Si O Si O O O Si O O O Si O O O O O O O O Si Si O O O O O Hf Hf Hf O O O Hf O O O O O Hf O Hf O Hf O O O O Hf O O Hf O Hf Hf Hf O O Hf Hf O Hf O O O O O Hf O O O O O Hf Hf Hf O Hf O Hf O O O O O O Hf O O O O O Hf O Hf V Zr V V O O V O O O O O V O O O O O O O O O O O V O Zr", "tags": "111011101000100000101010100111110001000011100110010010100101111001100101112111111212122221212121122212221112112222121112212121122211112222221121111111111111111111111111111", "positions_angstrom": [[5.008, 1.26, 14.064], [8.212, 0.953, 9.441], [1.739, 5.613, 9.74], [2.651, 1.291, 7.477], [0.624, 1.527, 17.054], [0.683, 4.673, 15.765], [3.661, 9.172, 12.991], [8.625, 1.405, 6.368], [6.074, 6.68, 11.63], [2.862, 2.906, 7.408], [1.826, 6.92, 8.761], [10.411, 3.842, 6.318], [4.095, 7.789, 13.712], [6.499, 3.457, 7.641], [7.624, 4.631, 7.685], [4.256, 3.054, 6.486], [7.015, 5.874, 6.861], [8.949, 10.359, 5.945], [7.046, 8.618, 13.177], [7.37, 8.236, 5.82], [0.09, 0.298, 11.32], [3.783, 0.12, 7.515], [2.823, 4.499, 10.208], [3.461, 9.398, 6.484], [7.359, 7.597, 11.92], [7.291, 8.768, 9.026], [8.755, 1.414, 8.011], [0.526, 7.334, 13.896], [0.033, 2.676, 13.365], [7.448, 3.864, 10.474], [10.226, 1.644, 12.16], [4.175, 7.546, 15.328], [2.096, 7.242, 5.615], [6.136, 8.044, 8.136], [7.091, 1.838, 5.882], [2.771, 4.614, 13.867], [9.135, 4.276, 7.231], [0.604, 6.722, 6.102], [6.324, 7.329, 6.672], [3.176, 3.6, 8.866], [4.076, 2.338, 13.28], [1.59, 0.196, 10.633], [7.714, 2.303, 10.154], [7.843, 4.937, 9.249], [9.776, 2.42, 5.736], [7.643, 8.232, 10.481], [1.697, 8.315, 9.586], [1.421, 3.504, 6.901], [3.222, 7.095, 7.937], [0.062, 4.223, 12.846], [3.409, 7.758, 6.459], [8.639, 8.682, 8.067], [5.308, 5.272, 11.605], [4.869, 7.239, 5.95], [3.542, 9.045, 11.389], [10.0, 7.893, 5.837], [8.78, 8.806, 6.418], [10.447, 9.525, 12.325], [7.026, 10.352, 9.274], [5.854, 4.111, 10.605], [2.75, 3.186, 13.019], [6.522, 1.739, 13.782], [2.463, 3.466, 11.438], [5.224, 0.85, 7.29], [3.758, 9.966, 8.976], [1.58, 2.333, 13.747], [3.867, 5.514, 10.94], [0.204, 5.249, 5.481], [0.657, 6.54, 7.719], [2.646, 9.536, 10.12], [5.748, 2.313, 6.769], [9.449, 0.239, 10.197], [8.462, 4.355, 17.463], [3.704, 0.092, 19.872], [7.966, 2.483, 24.513], [9.187, 9.732, 14.448], [0.201, 4.351, 20.325], [0.363, 9.952, 17.444], [5.009, 3.036, 17.15], [8.843, 9.613, 17.63], [7.107, 6.504, 18.216], [2.716, 5.988, 24.507], [6.756, 7.901, 19.762], [10.408, 2.486, 24.456], [8.69, 6.779, 12.304], [7.968, 5.982, 24.508], [2.709, 9.487, 24.511], [10.361, 7.739, 22.5], [9.112, 7.735, 24.086], [6.696, 6.019, 20.729], [6.526, 9.483, 22.986], [7.822, 0.647, 19.551], [9.113, 0.732, 24.088], [3.939, 5.39, 20.402], [7.639, 4.23, 22.697], [5.466, 6.687, 15.736], [8.294, 5.028, 14.698], [3.86, 0.734, 24.086], [5.112, 0.733, 22.501], [7.641, 0.731, 22.7], [9.944, 3.129, 16.645], [5.112, 7.732, 22.499], [3.86, 7.736, 24.083], [3.862, 4.235, 24.088], [9.435, 1.302, 20.597], [6.284, 9.478, 20.961], [0.905, 2.445, 20.834], [1.276, 5.988, 22.98], [9.719, 5.799, 13.576], [5.831, 1.362, 18.094], [6.526, 5.982, 22.985], [7.64, 7.734, 22.698], [5.112, 4.234, 22.503], [10.363, 0.734, 22.5], [0.786, 8.347, 18.66], [10.409, 5.987, 24.453], [10.393, 7.61, 20.308], [4.736, 1.311, 15.678], [5.665, 4.066, 18.802], [2.39, 7.738, 22.692], [2.391, 0.738, 22.695], [4.1, 8.95, 16.083], [6.525, 2.48, 22.986], [4.386, 10.455, 17.298], [1.273, 9.488, 22.981], [5.942, 9.46, 18.439], [5.677, 0.7, 20.197], [10.404, 9.488, 24.456], [1.276, 2.486, 22.983], [2.715, 2.487, 24.512], [9.587, 2.598, 14.69], [8.374, 1.628, 17.084], [6.202, 2.533, 20.896], [3.484, 2.856, 20.131], [5.151, 9.483, 24.454], [9.113, 4.232, 24.084], [5.157, 2.483, 24.46], [5.158, 5.987, 24.459], [7.961, 9.484, 24.519], [2.391, 4.236, 22.697], [0.186, 0.581, 19.304], [7.634, 4.76, 19.372], [10.362, 4.232, 22.498], [1.803, 1.942, 18.868], [2.364, 5.039, 15.503], [6.98, 3.661, 13.769], [4.664, 3.995, 20.503], [7.749, 9.012, 14.788], [6.208, 3.956, 15.804], [2.177, 9.562, 13.56], [2.546, 9.225, 19.585], [3.508, 7.974, 19.516], [6.907, 10.012, 15.965], [4.696, 10.32, 13.425], [8.594, 8.365, 20.072], [2.786, 6.702, 15.695], [0.563, 9.02, 13.938], [5.447, 4.695, 13.115], [1.143, 6.026, 20.869], [0.771, 3.647, 18.48], [3.403, 1.888, 17.701], [7.978, 4.07, 12.01], [8.192, 7.496, 15.466], [9.374, 5.789, 19.782], [0.744, 9.309, 15.637], [2.383, 10.11, 17.913], [1.327, 9.188, 20.897], [8.91, 3.209, 20.175], [7.612, 0.268, 17.663], [3.373, 4.208, 16.525], [7.166, 5.829, 16.31]]}, "structure_after_r2SCAN": {"cell_angstrom": [10.5, 10.5, 30.0], "elements": "Si Si O O O O Si Si O Si Si Si O O Si O O O O O Si Si Si O Si Si O O Si Si O Si O O O O O Si Si O O O O O O O O O O O Si O Si O O O Si O O O Si O O O O O O O O Si Si O O O O O Hf Hf Hf O O O Hf O O O O O Hf O Hf O Hf O O O O Hf O O Hf O Hf Hf Hf O O Hf Hf O Hf O O O O O Hf O O O O O Hf Hf Hf O Hf O Hf O O O O O O Hf O O O O O Hf O Hf V Zr V V O O V O O O O O V O O O O O O O O O O O V O Zr", "tags": "111011101000100000101010100111110001000011100110010010100101111001100101112111111212122221212121122212221112112222121112212121122211112222221121111111111111111111111111111", "positions_angstrom": [[5.041, 1.024, 13.789], [8.266, 0.894, 9.435], [1.814, 5.641, 9.786], [2.651, 1.291, 7.477], [0.709, 1.205, 16.786], [0.834, 4.353, 15.642], [3.677, 8.878, 12.856], [8.625, 1.405, 6.368], [6.13, 6.443, 11.657], [2.862, 2.906, 7.408], [1.826, 6.92, 8.761], [10.411, 3.842, 6.318], [4.171, 7.481, 13.508], [6.499, 3.457, 7.641], [7.624, 4.631, 7.685], [4.256, 3.054, 6.486], [7.015, 5.874, 6.861], [8.949, 10.359, 5.945], [7.01, 8.437, 13.162], [7.37, 8.236, 5.82], [0.102, 0.051, 11.246], [3.783, 0.12, 7.515], [2.819, 4.43, 10.224], [3.461, 9.398, 6.484], [7.328, 7.477, 11.868], [7.291, 8.768, 9.026], [8.755, 1.414, 8.011], [0.492, 6.921, 13.578], [0.08, 2.408, 13.25], [7.559, 3.82, 10.45], [10.16, 1.306, 12.166], [4.25, 7.224, 15.121], [2.096, 7.242, 5.615], [6.136, 8.044, 8.136], [7.091, 1.838, 5.882], [2.881, 4.301, 13.741], [9.135, 4.276, 7.231], [0.604, 6.722, 6.102], [6.324, 7.329, 6.672], [3.176, 3.6, 8.866], [4.086, 2.047, 12.966], [1.639, 0.123, 10.656], [7.908, 2.263, 10.208], [7.843, 4.937, 9.249], [9.776, 2.42, 5.736], [7.457, 8.242, 10.488], [1.63, 8.335, 9.508], [1.421, 3.504, 6.901], [3.222, 7.095, 7.937], [0.215, 3.886, 12.607], [3.409, 7.758, 6.459], [8.639, 8.682, 8.067], [5.38, 5.03, 11.664], [4.869, 7.239, 5.95], [3.561, 8.807, 11.253], [10.0, 7.893, 5.837], [8.78, 8.806, 6.418], [10.491, 9.188, 12.117], [7.026, 10.352, 9.274], [5.962, 3.914, 10.634], [2.747, 2.908, 12.858], [6.559, 1.489, 13.474], [2.413, 3.275, 11.31], [5.224, 0.85, 7.29], [3.758, 9.966, 8.976], [1.617, 2.033, 13.636], [3.92, 5.28, 11.054], [0.204, 5.249, 5.481], [0.657, 6.54, 7.719], [2.657, 9.471, 10.082], [5.748, 2.313, 6.769], [9.508, 0.084, 10.075], [8.605, 4.158, 17.247], [3.715, -0.134, 19.583], [8.086, 2.183, 24.233], [9.266, 9.49, 14.26], [0.334, 4.054, 20.061], [0.459, 9.646, 17.159], [5.096, 2.78, 16.925], [8.931, 9.424, 17.354], [7.202, 6.244, 18.02], [2.836, 5.688, 24.227], [6.851, 7.616, 19.532], [10.527, 2.186, 24.176], [8.757, 6.795, 12.035], [8.088, 5.682, 24.228], [2.829, 9.187, 24.231], [10.481, 7.439, 22.219], [9.232, 7.435, 23.806], [6.821, 5.713, 20.487], [6.645, 9.183, 22.706], [7.91, 0.374, 19.33], [9.233, 0.432, 23.808], [4.089, 5.155, 20.132], [7.758, 3.93, 22.416], [5.489, 6.3, 15.538], [8.406, 4.969, 14.486], [3.979, 0.434, 23.806], [5.231, 0.433, 22.221], [7.761, 0.431, 22.42], [10.074, 2.888, 16.512], [5.232, 7.432, 22.219], [3.979, 7.436, 23.803], [3.982, 3.935, 23.808], [9.57, 1.001, 20.338], [6.388, 9.208, 20.698], [1.025, 2.139, 20.567], [1.396, 5.688, 22.7], [9.64, 5.446, 13.06], [5.927, 1.111, 17.856], [6.646, 5.682, 22.705], [7.76, 7.434, 22.418], [5.231, 3.933, 22.223], [10.483, 0.434, 22.22], [0.903, 8.065, 18.399], [10.528, 5.687, 24.173], [10.504, 7.309, 20.046], [4.811, 1.125, 15.405], [5.793, 3.81, 18.55], [2.509, 7.438, 22.412], [2.511, 0.437, 22.414], [4.258, 8.644, 15.851], [6.645, 2.18, 22.706], [4.532, 10.19, 17.005], [1.393, 9.188, 22.701], [6.02, 9.223, 18.23], [5.734, 0.406, 19.938], [10.524, 9.188, 24.175], [1.396, 2.186, 22.703], [2.834, 2.187, 24.232], [9.55, 2.469, 14.516], [8.485, 1.465, 16.943], [6.295, 2.248, 20.61], [3.589, 2.627, 19.818], [5.27, 9.183, 24.174], [9.233, 3.932, 23.803], [5.276, 2.183, 24.18], [5.278, 5.687, 24.179], [8.081, 9.183, 24.239], [2.51, 3.936, 22.416], [0.302, 0.261, 19.054], [7.768, 4.461, 19.148], [10.482, 3.932, 22.218], [1.947, 1.595, 18.614], [2.463, 4.772, 15.354], [7.165, 3.351, 13.733], [4.785, 3.744, 20.235], [7.784, 8.89, 14.698], [6.43, 3.629, 15.644], [2.186, 9.187, 13.44], [2.613, 8.933, 19.263], [3.642, 7.735, 19.185], [6.921, 9.963, 15.808], [4.694, 10.05, 13.266], [8.706, 8.068, 19.802], [2.822, 6.456, 15.5], [0.556, 8.597, 13.726], [5.611, 4.386, 13.13], [1.276, 5.728, 20.582], [0.893, 3.318, 18.229], [3.509, 1.585, 17.419], [8.182, 4.137, 11.945], [8.103, 7.43, 15.48], [9.498, 5.494, 19.549], [0.724, 8.759, 15.442], [2.491, 9.816, 17.592], [1.442, 8.885, 20.621], [9.04, 2.899, 19.888], [7.715, 0.095, 17.482], [3.506, 4.001, 16.402], [7.265, 5.622, 16.123]]}, "run_times": ["melt and quench of 2 cells with the learned potential PET-MAD, 64 runs (171 atoms): 2,370 to 6,006 s each on 4 vCPUs (AMD EPYC, Intel Xeon).", "r²SCAN relaxation, 128 runs (171 atoms): 114 to 1,258 s each on 16 vCPUs (AMD EPYC, Intel Xeon).", "HSE06 single point, 3 runs (171 atoms): 1,173 to 1,382 s each on 16 vCPUs (Intel Xeon)."]}